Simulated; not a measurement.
{"series": "Ir(C2H4)(CO)3* → Ir(CO)3* + C2H4*, on the clean faces of conductors", "what_changes": "the face", "about": "These values are gathered from the members' own records, and the series may have further members that aren't given here. A pair of members is compared in the methods that have both. The methods disagree on it if two put it in opposite orders, each by more than any stated margin, and it's otherwise too close to tell if one is within that margin. Signs are counted likewise. A percentage is null where the mean size is within the margin. Agreement between methods doesn't show that they're right.", "quantities": [{"quantity": "the reaction's energy, in eV", "methods_and_checks": ["Plane-wave PAW DFT. rev-vdW-DF2 made the structures and vibrations, from starts that learned potentials proposed, and r²SCAN+rVV10, optB88-vdW and RPBE are single points on those structures. optB88-vdW is close kin to rev-vdW-DF2, so their agreement shows little, and RPBE has no dispersion, so it binds large fragments too weakly. A star marks what is adsorbed. Each fragment is alone in its cell on a clean face, where a film that grows is crowded and rough. Energies are electronic, with no zero-point energy unless they say so. Against 9 binding energies of H, O and small molecules on Ru, Rh and Ir, derived from measurements, the mean absolute error was 0.33 eV (29% of the mean size) in rev-vdW-DF2, 0.49 (43%) in r²SCAN+rVV10, 0.33 (29%) in optB88-vdW and 0.29 (25%) in RPBE. In rev-vdW-DF2, all of them were too strong. RPBE's error is mostly that of NH₃ and two alkanes, which it binds too weakly or not at all. In rev-vdW-DF2, 7 differences between them of over 0.2 eV (0.61 on average) were 25% off, and 100% had the right sign. So rev-vdW-DF2 missed our pass mark (0.2 eV and 25%, with differences under 50% off and 85% right in sign). Trends between faces are barely tested. No measured case had a halogen, a precursor or a large ligand, or was on Mo or a compound. In all 26 whole reactions that were checked against tabulated enthalpies (of metal halides, carbonyls and RuO₄), all four methods put the way from the gaseous precursor to the film too far uphill, by a mean 1.6 to 1.9 eV a molecule (47% to 57% of the mean size). Their spread doesn't show this error, and how it's shared among the steps is unknown."], "members": [{"member": "Ir(111)", "note": "Ir(C2H4)(CO)3* has a ligand that touches its Ir only by another atom than the usual C, which is 2.73 Å away.", "rev-vdW-DF2": 0.05, "r²SCAN+rVV10": 0.13, "optB88-vdW": -0.07, "RPBE": -0.28}, {"member": "IrAl(110)", "rev-vdW-DF2": -0.43, "r²SCAN+rVV10": -0.49, "optB88-vdW": -0.38, "RPBE": -0.54}]}, {"quantity": "the barrier, as the rise from the reactants to the highest of them, the top and the products, in eV"}]}